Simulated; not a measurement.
{"formula": "SrAlSi5O2N7", "space_group": "P1", "property": "Seebeck coefficient against doping and temperature", "of": {"carriers": "electrons"}, "method": {"name": "Boltzmann equation at a constant relaxation time, on r²SCAN's bands with spin–orbit coupling", "program": "The DFT code and BoltzTraP2 26.3.1", "known_error": "In our only tests with gaps over 1 eV in r²SCAN, on three oxides and TiCoSb, whose gaps reach 2.2 eV, it fell short of all 14 measured coefficients, typically by a third."}, "notes": ["BoltzTraP2 interpolated the bands from 293 k-points that symmetry leaves distinct, and misses further points near the edges by about 1 meV.", "Each mass is that of one parabolic band with as many electrons and the same conductivity or Seebeck coefficient.", "The values without an axis are for grains of all orientations side by side. In so low a symmetry the axes are the conductivity's principal ones, which are found anew at each doping and temperature.", "While one sign of carrier conducts, the coefficient depends on how the relaxation time changes with energy, and not on its length. The second set of values has scattering in proportion to the density of states, which in doped crystals missed measurements by more, nearly always falling short, and sometimes had the wrong sign.", "The highest power factor is sought among the dopings of 10¹⁷ to 10²¹ per cm³ that give the coefficient the carriers' own sign, and leave the Fermi level within 0.5 eV of the gap.", "Doping only moves the Fermi level in the static crystal's bands, which is crude at 10²¹ per cm³. Phonon drag and polarons are left out, and whether the crystal can be so doped or so heated isn't calculated.", "The remaining notes are on the crystal's structure and ground state.", "The gap in r²SCAN is typically 20 to 30% too narrow, by our tests."], "caution": "Some of these results are doubtful; see the notes after them.", "structure": {"cell": {"a": 4.897, "b": 6.782, "c": 6.814, "alpha": 74.94, "beta": 69.41, "gamma": 68.91}, "sites": [["Sr", "1a", 0, 0, 0], ["Al", "1a", 0.5637, 0.4952, 0.1316], ["Si", "1a", 0.065, 0.2982, 0.3182], ["Si", "1a", 0.2277, 0.8231, 0.4648], ["Si", "1a", 0.2449, 0.4329, 0.8385], ["Si", "1a", 0.5581, 0.1079, 0.518], ["Si", "1a", 0.7322, 0.624, 0.6439], ["O", "1a", 0.3531, 0.7394, 0.2334], ["O", "1a", 0.8157, 0.4651, 0.4758], ["N", "1a", 0.0548, 0.651, 0.6694], ["N", "1a", 0.3768, 0.193, 0.754], ["N", "1a", 0.4328, 0.2638, 0.3018], ["N", "1a", 0.5072, 0.5268, 0.8728], ["N", "1a", 0.5132, 0.8595, 0.5328], ["N", "1a", 0.958, 0.0652, 0.4276], ["N", "1a", 0.9814, 0.4039, 0.0828]], "relaxed_in": "r²SCAN", "starting_structure": "a calculated one from the Materials Project"}, "values": {"net_doping_per_cm3": [1e+18, 1e+19, 1e+20, 1e+21], "seebeck_coefficient_microvolt_per_K": {"300 K": [-396, -206, -65, null], "600 K": [-486, -291, -119, null], "900 K": [-540, -344, -161, null]}, "seebeck_coefficient_with_scattering_by_density_of_states_microvolt_per_K": {"300 K": [-346, -162, -40, null], "600 K": [-436, -243, -81, null], "900 K": [-488, -292, -114, null]}, "seebeck_coefficient_by_axis_microvolt_per_K": {"best conducting": {"300 K": [-396, -206, -65, null], "600 K": [-487, -292, -120, null], "900 K": [-541, -344, -161, null]}, "second": {"300 K": [-396, -206, -65, null], "600 K": [-486, -291, -119, null], "900 K": [-540, -344, -161, null]}, "third": {"300 K": [-396, -206, -65, null], "600 K": [-486, -291, -119, null], "900 K": [-540, -343, -161, null]}}, "conductivity_over_relaxation_time_1e18_per_ohm_m_s": {"300 K": [0.059, 0.59, 5.5, null], "600 K": [0.057, 0.56, 5.4, null], "900 K": [0.054, 0.54, 5.2, null]}, "conductivity_over_relaxation_time_by_axis_1e18_per_ohm_m_s": {"best conducting": {"300 K": [0.064, 0.64, 6.0, null], "600 K": [0.062, 0.62, 5.9, null], "900 K": [0.06, 0.59, 5.7, null]}, "second": {"300 K": [0.061, 0.6, 5.7, null], "600 K": [0.059, 0.58, 5.6, null], "900 K": [0.056, 0.56, 5.4, null]}, "third": {"300 K": [0.052, 0.51, 4.8, null], "600 K": [0.05, 0.49, 4.7, null], "900 K": [0.048, 0.47, 4.5, null]}}, "fermi_level_above_the_conduction_band_bottom_eV": {"300 K": [-0.05, 0.02, 0.16, null], "600 K": [-0.16, -0.04, 0.14, null], "900 K": [-0.29, -0.11, 0.12, null]}, "conductivity_mass_in_electron_masses": {"300 K": [0.48, 0.48, 0.51, null], "600 K": [0.5, 0.5, 0.52, null], "900 K": [0.52, 0.52, 0.54, null]}, "seebeck_mass_in_electron_masses": {"300 K": [0.47, 0.47, 0.48, null], "600 K": [0.47, 0.47, 0.48, null], "900 K": [0.48, 0.48, 0.49, null]}, "highest_power_factor_over_relaxation_time_1e10_W_per_m_K2_s": {"300 K": 2.8, "600 K": 7.7, "900 K": 14}, "doping_at_that_power_factor_per_cm3": {"300 K": 3e+19, "600 K": 8e+19, "900 K": 1e+20}, "seebeck_coefficient_at_that_power_factor_microvolt_per_K": {"300 K": -129, "600 K": -136, "900 K": -138}, "gap_of_these_bands_eV": 3.97}, "ground_state": {"method": "r²SCAN", "program": "dft", "energy_above_hull_meV_per_atom": 21, "magnetic_order": "none"}, "notes_on_the_results": {"notes": ["The bands have a gap of 3.97 eV, against a gap of 3.97 eV without spin–orbit coupling.", "Within 0.3 eV of their bottom, the conduction bands have minima at Γ (one valley).", "A null Seebeck coefficient at one doping is where the Fermi level would lie over 0.5 eV beyond the gap, which wasn't calculated."]}, "run_times": {"this_property": ["r²SCAN+SOC single point with band energies, 3 runs (16 atoms, 60 k-points): from 21 s (bands at 32 k-points) to 49 s (bands at 179 k-points) on 16 vCPUs (AMD EPYC), summing to 1.8 min.", "BoltzTraP2, band interpolation and Boltzmann transport (16 atoms, 10 bands, 293 irreducible k-points): 14 s on 4 vCPUs (Intel Xeon).", "BoltzTraP2, band interpolation and search for valleys (16 atoms, 10 bands, 293 irreducible k-points): 5 s on 4 vCPUs (Intel Xeon).", "Together these used 29 vCPU-minutes."]}}